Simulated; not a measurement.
{"formula": "Sr2Ir12Si7", "space_group": "P-6", "property": "Bader charges", "method": {"name": "r²SCAN, with Bader's analysis of the density", "program": "our DFT code", "known_error": "In our tests on over 100 crystals, our DFT code's and VASP's mean charges of an element differed by 0.01 e in the median, and by about 0.3 e at most, in perchlorates, where our DFT code's match a calculation with all the electrons."}, "notes": ["Sites are numbered by element in the order of the structure's list, and are given only where an element's atoms differ by 0.05 e or more.", "A Bader charge is not an oxidation state: in a salt it's usually smaller, and in an alloy it also counts how the atoms share the space.", "Our own script averages the atoms' charges, and gives any maximum of the density on a bond between two like atoms of a non-metal or metalloid to those atoms.", "Electrons between the atoms, as in an electride, count as an atom's unless the density has a maximum there.", "The values leave out spin–orbit coupling."], "structure": {"cell": {"a": 9.708, "c": 3.919}, "sites": [["Sr", "1a", 0, 0, 0], ["Sr", "1d", "1/3", "2/3", 0.5], ["Ir", "3j", 0.1017, 0.3935, 0], ["Ir", "3j", 0.3962, 0.2169, 0], ["Ir", "3k", 0.0526, 0.771, 0.5], ["Ir", "3k", 0.5375, 0.1046, 0.5], ["Si", "1e", "2/3", "1/3", 0], ["Si", "3j", 0.0736, 0.6262, 0], ["Si", "3k", 0.2669, 0.043, 0.5]], "relaxed_in": "r²SCAN", "starting_structure": "a calculated one from the Alexandria database"}, "values": {"mean_charges_e": {"Sr": 1.36, "Ir": -1.01, "Si": 1.35}, "charges_of_unlike_sites_e": {"Ir1": -1.12, "Ir2": -1.33, "Ir3": -1.06, "Ir4": -0.55, "Si1": 1.73, "Si2": 1.31, "Si3": 1.27}, "mean_basin_volumes_Å3": {"Sr": 15.2, "Ir": 19.0, "Si": 8.8}}, "ground_state": {"method": "r²SCAN", "program": "our DFT code", "energy_above_hull_meV_per_atom": 0, "magnetic_order": "none"}, "run_times": {"this_property": ["Our DFT code, r²SCAN single point with Bader charges (21 atoms, 325 k-points): 38 s on 16 vCPUs (AMD EPYC)."]}}